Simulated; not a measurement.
{"formula": "MoRh4Pt2", "space_group": "P1", "property": "relaxed structure and formation energy", "method": {"name": "r²SCAN", "program": "dft", "known_error": "On alloys and other crystals with few anions or none in our tests, it missed measured formation enthalpies by 0.05 eV per atom and volumes by 1.5% on average. Its competing phases and elements may have used any of our builds. Put on one zero, their energies agreed within 0.13 meV per atom in nine of ten, but about one magnetic run in fifty ended in another state."}, "notes": ["A learned potential took the relaxation's first steps, and DFT finished it. No distortion of lower symmetry was looked for, except any that an order of spins or orbitals brings, so the crystal may be unstable against one.", "The values with spin–orbit coupling rest on a further run, with no atom moved. All the others leave it out.", "The hull is built from a list of measured and predicted phases of these elements, in the same method. Most of those were relaxed by a learned potential and then loosely by DFT, which in a few left the potential's cell as it was.", "In our tests the cohesive energies of 22 transition metals missed by 0.4 eV per atom on average, and a compound carries its elements' errors in proportion.", "The states at the Fermi level are averaged over about 0.1 eV.", "A label such as Mo1 counts that element's sites, in the structure's order.", "The formation energy is relative to bcc Mo, fcc Rh and fcc Pt.", "Our list of phases has no other structure of this formula, so none was compared."], "structure": {"cell": {"a": 5.451, "b": 6.093, "c": 7.223, "alpha": 65.11, "beta": 67.87, "gamma": 77.09}, "sites": [["Mo", "1a", 0, 0, 0], ["Mo", "1a", 0.3571, 0.702, 0.4432], ["Rh", "1a", 0.1401, 0.2852, 0.5866], ["Rh", "1a", 0.2224, 0.4104, 0.8624], ["Rh", "1a", 0.2914, 0.5678, 0.1479], ["Rh", "1a", 0.4944, 0.9924, 0.0184], ["Rh", "1a", 0.5753, 0.1209, 0.2971], ["Rh", "1a", 0.6424, 0.2874, 0.576], ["Rh", "1a", 0.715, 0.4072, 0.8782], ["Rh", "1a", 0.9339, 0.8404, 0.7301], ["Pt", "1a", 0.0727, 0.1305, 0.3024], ["Pt", "1a", 0.4305, 0.8579, 0.7225], ["Pt", "1a", 0.7849, 0.5725, 0.1482], ["Pt", "1a", 0.8663, 0.701, 0.4346]], "relaxed_in": "r²SCAN", "before_relaxation": {"source": "a calculated one from the Alexandria database", "space_group": "P1", "cell": {"a": 5.496, "b": 6.154, "c": 7.292, "alpha": 65.06, "beta": 67.87, "gamma": 77.07}, "sites": [["Mo", "1a", 0, 0, 0], ["Mo", "1a", 0.3565, 0.7045, 0.4419], ["Rh", "1a", 0.14, 0.286, 0.5854], ["Rh", "1a", 0.2212, 0.4129, 0.8616], ["Rh", "1a", 0.2904, 0.5693, 0.1472], ["Rh", "1a", 0.4947, 0.9939, 0.0173], ["Rh", "1a", 0.5743, 0.1233, 0.2963], ["Rh", "1a", 0.6421, 0.2879, 0.5755], ["Rh", "1a", 0.7146, 0.4099, 0.8762], ["Rh", "1a", 0.9334, 0.8421, 0.7289], ["Pt", "1a", 0.072, 0.1318, 0.301], ["Pt", "1a", 0.4296, 0.8592, 0.7214], ["Pt", "1a", 0.7844, 0.5739, 0.1476], ["Pt", "1a", 0.8654, 0.703, 0.4335]]}}, "values": {"formation_energy_eV_per_atom": -0.191, "energy_above_hull_meV_per_atom": 33, "cohesive_energy_eV_per_atom": 5.73, "band_gap_eV": 0.0, "states_at_fermi_level_per_eV_per_atom": 0.84, "unenhanced_sommerfeld_coefficient_mJ_per_K2_per_mol_of_atoms": 1.98, "density_g_per_cm3": 14.83, "volume_Å3_per_atom": 14.36, "magnetic_order": "none", "formation_energy_with_spin_orbit_eV_per_atom": -0.19, "band_gap_with_spin_orbit_eV": 0.0, "states_at_fermi_level_with_spin_orbit_per_eV_per_atom": 0.85, "dimensions_of_bonding": 3, "is_polar": true, "nearest_neighbours_Å": {"Mo–Rh": 2.61, "Rh–Rh": 2.62, "Rh–Pt": 2.65}, "neighbours": {"Mo1": "8 Rh at 2.61 to 2.76 Å and 4 Pt at 2.70 to 2.80 Å [cuboctahedron]", "Mo2": "7 Rh at 2.66 to 2.74 Å and 5 Pt at 2.70 to 2.75 Å [cuboctahedron]", "Rh1": "7 Rh at 2.62 to 2.82 Å, 2 Mo at 2.65 and 2.67 Å and 3 Pt (1 at 2.66, 1 at 2.73 and 1 at 2.76 Å) [cuboctahedron]", "Rh2": "7 Rh at 2.62 to 2.78 Å, 2 Mo at 2.66 and 2.69 Å and 3 Pt (1 at 2.79, 1 at 2.81 and 1 at 2.82 Å) [cuboctahedron]", "Rh3 and Rh5": "5 Rh at 2.65 to 2.82 Å, 5 Pt at 2.69 to 2.83 Å and 2 Mo at 2.68 to 2.76 Å [cuboctahedron]", "Rh4": "6 Rh at 2.65 to 2.82 Å, 3 Pt (2 at 2.69 and 1 at 2.74 Å) and 3 Mo (2 at 2.72 and 1 at 2.74 Å) [cuboctahedron]", "Rh6": "1 Mo at 2.66 Å, 7 Rh at 2.66 to 2.83 Å and 4 Pt (1 at 2.67, 2 at 2.72 and 1 at 2.73 Å) [cuboctahedron]", "Rh7": "1 Mo at 2.61 Å, 8 Rh at 2.67 to 2.76 Å and 3 Pt (1 at 2.71 and 2 at 2.83 Å) [cuboctahedron]", "Rh8": "5 Pt at 2.65 to 2.77 Å, 2 Mo at 2.68 and 2.71 Å and 5 Rh at 2.73 to 2.83 Å [cuboctahedron]", "Pt1 and Pt3": "8 Rh at 2.65 to 2.83 Å, 2 Mo at 2.72 to 2.80 Å and 2 Pt at 2.70 to 2.80 Å [cuboctahedron]", "Pt2": "9 Rh at 2.69 to 2.83 Å, 2 Mo at 2.70 and 2.74 Å and 1 Pt at 2.80 Å [cuboctahedron]", "Pt4": "6 Rh at 2.66 to 2.83 Å, 3 Mo (1 at 2.70, 1 at 2.75 and 1 at 2.79 Å) and 3 Pt (1 at 2.70, 1 at 2.73 and 1 at 2.80 Å) [cuboctahedron]"}, "shortest_distances_of_other_pairs_Å": {"Mo–Mo": 3.91}, "lowest_mixture_of_other_formulas": [{"formula": "MoRh6Pt2", "space_group": "Fmm2", "share_of_atoms": 0.857, "formation_energy_eV_per_atom": -0.197, "structure_is_from": "our own calculations"}, {"formula": "MoPt2", "space_group": "Immm", "share_of_atoms": 0.143, "formation_energy_eV_per_atom": -0.387, "structure_is_from": "the Materials Project"}], "energy_above_that_mixture_meV_per_atom": 33}, "notes_on_the_results": {"notes": ["No lower state came from starting with parallel or opposed spins."]}, "run_times": {"relaxation_and_ground_state": ["The learned potential PET-MAD, first guess at the structure, which DFT may not use (14 atoms): 12 s on 4 vCPUs (AMD EPYC).", "r²SCAN single point (14 atoms, 48 k-points, spin-polarised): 42 s on 4 vCPUs (Intel Xeon).", "r²SCAN single point, 23 runs (14 atoms): from 14 s (175 k-points, light settings) to 68 s (175 k-points, spin-polarised, light settings) on 16 vCPUs, summing to 10 min.", "r²SCAN relaxation (14 atoms, 200 k-points, 5 steps): 60 s on 16 vCPUs (Intel Xeon).", "r²SCAN single point with band energies (14 atoms, 245 k-points, bands at 562 k-points): 97 s on 16 vCPUs (Intel Xeon).", "r²SCAN single point with density of states (14 atoms, 96 k-points, 768-point k-mesh for the density of states): 22 s on 16 vCPUs (AMD EPYC).", "r²SCAN+SOC single point with density of states (14 atoms, 96 k-points, 768-point k-mesh for the density of states): 1.7 min on 16 vCPUs (AMD EPYC).", "Together these used 4.0 vCPU-hours."]}}